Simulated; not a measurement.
{"formula": "Sr2NbO3N", "space_group": "Cmcm", "property": "dielectric response", "method": {"name": "r²SCAN perturbation theory, at 0 K", "program": "dft", "known_error": "In our tests against measurements, in r²SCAN, electronic permittivities over 5, in transition metals' compounds, were typically 16% too high (12 crystals)."}, "notes": ["In our tests on crystals that have gaps under 1.5 eV and no Pb or Bi, the electronic permittivity was up to 40% off.", "The indices and the reflectance, at normal incidence, hold well below the gap and above the vibrations, and the polarisability is by Clausius and Mossotti's relation. A single permittivity is a mean over directions, and the single index and the reflectance follow from the mean electronic permittivity. The principal indices are listed lowest first, and the birefringence is their spread.", "Tensors have x along a and y in the plane of a and b, and a Born tensor is that of the atom at its site's listed position, with a row for each direction of the field. An element's sites are numbered in the structure's order.", "The listed frequencies are harmonic, at Γ and transverse, with each degenerate set given once, and a negative one is imaginary. Stability away from Γ wasn't calculated."], "caution": "Some of these results are doubtful; see the notes after them.", "values": {"static_permittivity": null, "electronic_permittivity": 5.73, "ionic_permittivity": null, "refractive_index": 2.39, "principal_refractive_indices": [2.084, 2.323, 2.728], "birefringence": 0.644, "reflectance_below_the_gap": 0.169, "electronic_polarisability_Å3_per_formula_unit": 15.1, "static_permittivity_tensor": null, "electronic_permittivity_tensor": [[4.34, 0, 0], [0, 5.39, 0], [0, 0, 7.44]], "born_charges_e": [{"site": "Sr", "mean": 2.43, "tensor": [[2.73, 0.12, 0], [-0.11, 2.35, 0], [0, 0, 2.22]]}, {"site": "Nb", "mean": 8.03, "tensor": [[5.31, 0, 0], [0, 8.06, 0], [0, 0, 10.72]]}, {"site": "O1", "mean": -3.17, "tensor": [[-1.62, 0, 0], [0, -4.37, 1.85], [0, 0.87, -3.51]]}, {"site": "O2", "mean": -2.64, "tensor": [[-3.86, -0.18, 0], [-0.57, -2.08, 0], [0, 0, -1.99]]}, {"site": "N", "mean": -4.44, "tensor": [[-1.43, 0, 0], [0, -4.23, -2.15], [0, -4.28, -7.67]]}], "infrared_active_frequencies_cm-1": [-137, 103, 116, 143, 154, 165, 185, 187, 206, 206, 252, 365, 419, 467, 489, 493, 495, 544, 578, 957], "permittivity_that_each_adds": null, "other_optical_frequencies_cm-1": [-70, 100, 100, 112, 119, 136, 137, 202, 225, 230, 240, 255, 284, 288, 384, 387, 405, 477, 607], "highest_polar_longitudinal_frequency_cm-1": 990}, "structure": {"cell": {"a": 12.493, "b": 5.794, "c": 5.724}, "sites": [["Sr", "8g", 0.144, 0.2265, 0.25], ["Nb", "4c", 0, 0.7305, 0.25], ["O", "4a", 0, 0, 0], ["O", "8g", 0.1609, 0.7747, 0.25], ["N", "4b", 0, 0.5, 0]], "relaxed_in": "r²SCAN", "starting_structure": "a calculated one from the Open Quantum Materials Database"}, "ground_state": {"method": "r²SCAN", "program": "dft", "energy_above_hull_meV_per_atom": 0, "magnetic_order": "none"}, "notes_on_the_results": {"notes": ["The least direct gap is only 0.97 eV in r²SCAN, whose gaps are usually too narrow, so the electronic permittivity and the figures that grow with it may be too large. In our tests r²SCAN's ε∞ was 7% above measurement in GaAs, but 29% in Cu₂O, whose band edge has d states.", "The static permittivity is too unsure to count as a result. A vibration at Γ is imaginary, at 137i cm⁻¹, so in r²SCAN the crystal would distort, unless zero-point motion or heat holds it. The ions' response holds only at a minimum. Moving the atoms along the vibration at 137i cm⁻¹ would lower the space group to Cmc2_1. From the electrons and the real vibrations alone, the static permittivity would be 15.1 along a, 51.7 along b and 14.4 along c, with a mean of 27.0. That leaves out a polar vibration that came out imaginary or at zero, so a real crystal's value may be far higher for a field along that vibration's dipole.", "The lowest optical vibration's kinetic energy is 43% O, 35% Nb and 22% N, and the highest one's 82% N and 17% O.", "By site, the lowest vibration's kinetic energy is 35% Nb, 22% O1, 22% N and 20% O2.", "The structure's symmetry forbids piezoelectricity.", "The remaining notes are on the crystal's structure and ground state.", "At its size, the gap in r²SCAN is typically 20 to 40% too narrow, by our tests, and can be under half the real one."]}, "run_times": {"this_property": ["r²SCAN DFPT Γ-point phonons, permittivity and Born charges with their ground state (14 atoms, 120 k-points, 675-point k-mesh for the density and further k-points of its own for the field's response): 2.3 min on 16 vCPUs (AMD EPYC)."]}}